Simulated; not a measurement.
{"formula": "Ca2Zn2As3", "space_group": "C2/m", "property": "relaxed structure and formation energy", "method": {"name": "r²SCAN", "program": "dft", "known_error": "On compounds other than oxides and halides in our tests, it missed measured formation enthalpies by 0.06 eV per atom and volumes by 1.6% on average. Its competing phases and elements may have used any of our builds. Put on one zero, their energies agreed within 0.13 meV per atom in nine of ten, but about one magnetic run in fifty ended in another state."}, "notes": ["A learned potential took the relaxation's first steps, and DFT finished it. No distortion of lower symmetry was looked for, except any that an order of spins or orbitals brings, so the crystal may be unstable against one.", "The hull is built from a list of measured and predicted phases of these elements, in the same method. Most of those were relaxed by a learned potential and then loosely by DFT, which in a few left the potential's cell as it was.", "A label such as Ca1 counts that element's sites, in the structure's order.", "The formation energy is relative to fcc Ca, hcp Zn and black As (not its usual form).", "Our list of phases has no other structure of this formula, so none was compared."], "caution": "Some of these results are doubtful; see the notes after them.", "structure": {"cell": {"a": 15.58, "b": 4.171, "c": 11.551, "beta": 125.96}, "sites": [["Ca", "4i", 0.1076, 0, 0.4535], ["Ca", "4i", 0.234, 0, 0.8345], ["Zn", "4i", 0.0888, 0, 0.1552], ["Zn", "4i", 0.4579, 0, 0.1871], ["As", "4i", 0.1176, 0, 0.9643], ["As", "4i", 0.3443, 0, 0.6934], ["As", "4i", 0.4187, 0, 0.3747]], "relaxed_in": "r²SCAN", "before_relaxation": {"source": "a calculated one, made by putting other elements into a structure from the Materials Project or the Crystallography Open Database and relaxing it with the learned potential PET-OMat", "space_group": "C2/m", "cell": {"a": 15.694, "b": 4.216, "c": 11.663, "beta": 126.16}, "sites": [["Ca", "4i", 0.106, 0, 0.4512], ["Ca", "4i", 0.234, 0, 0.8346], ["Zn", "4i", 0.088, 0, 0.1548], ["Zn", "4i", 0.4569, 0, 0.1881], ["As", "4i", 0.1188, 0, 0.9647], ["As", "4i", 0.3434, 0, 0.6921], ["As", "4i", 0.4169, 0, 0.3751]]}}, "values": {"formation_energy_eV_per_atom": -0.935, "energy_above_hull_meV_per_atom": 8, "cohesive_energy_eV_per_atom": 3.18, "band_gap_eV": 0.49, "gap_is_direct": false, "least_direct_gap_eV": 0.54, "density_g_per_cm3": 4.76, "volume_Å3_per_atom": 21.7, "magnetic_order": "none", "dimensions_of_bonding": 3, "is_polar": false, "nearest_neighbours_Å": {"As–As": 2.49, "Zn–As": 2.5, "Ca–As": 2.95}, "neighbours": {"Ca1": "7 As (3 at 3.05, 2 at 3.07 and 2 at 3.27 Å) and 3 Zn (1 at 3.28 and 2 at 3.29 Å)", "Ca2": "6 As at 2.95 to 3.02 Å [CaAs₆ octahedron]", "Zn1": "4 As (1 at 2.50, 2 at 2.52 and 1 at 2.65 Å) and 3 Zn (1 at 2.98 and 2 at 3.09 Å) [ZnAs₄ tetrahedron, angles 104 to 113°]", "Zn2": "4 As (3 at 2.53 and 1 at 2.57 Å) and 2 Zn at 3.09 Å [ZnAs₄ tetrahedron]", "As1": "4 Zn (1 at 2.50, 2 at 2.53 and 1 at 2.65 Å) and 3 Ca (1 at 2.95 and 2 at 2.96 Å)", "As2": "3 Zn (2 at 2.52 and 1 at 2.53 Å) and 4 Ca (1 at 2.98 and 3 at 3.05 Å)", "As3": "1 As at 2.49 Å, 1 Zn at 2.57 Å (As–As–Zn 113°) and 6 Ca (2 at 3.02, 2 at 3.07 and 2 at 3.27 Å)"}, "shortest_distances_of_other_pairs_Å": {"Ca–Ca": 3.62}, "lowest_mixture_of_other_formulas": [{"formula": "CaZn2As2", "space_group": "P-3m1", "share_of_atoms": 0.714, "formation_energy_eV_per_atom": -0.806, "structure_is_from": "the Materials Project"}, {"formula": "CaAs", "space_group": "P-62m", "share_of_atoms": 0.286, "formation_energy_eV_per_atom": -1.288, "structure_is_from": "the Materials Project"}], "energy_above_that_mixture_meV_per_atom": 8}, "notes_on_the_results": {"notes": ["With a gap as narrow as this crystal's, r²SCAN can put the wrong valley lowest, as it does in Ge.", "Through its 7 As, Ca1 shares faces with 4 Ca, edges with 5 Ca and 3 Zn, and corners with 6 Ca and 7 Zn. Through its 6 As, Ca2 shares a face with 1 Ca, edges with 5 Ca and 5 Zn, and corners with 6 Ca (Ca–As–Ca 130 to 145°) and 7 Zn. Through its 4 As, Zn1 shares edges with 3 Ca and 3 Zn, and corners with 8 Ca and 4 Zn (Zn–As–Zn 111 to 112°). Through its 4 As, Zn2 shares edges with 5 Ca and 2 Zn, and corners with 6 Ca and 4 Zn (Zn–As–Zn 111°).", "The relaxed crystal is itself among the listed phases, one built by analogy with a form of Sr₂Zn₂As₃.", "No moments survive from a start with parallel spins.", "The band gap is indirect, from a point near k = (0.5, 0, 0.13) to a point near k = (0.2, 0, 0.2). At their nearest, the two edges' k-points lie 0.13 Å⁻¹ apart. The least direct gap lies at a point near k = (0.37, 0, 0.13). Here k is in the reciprocal axes of the conventional cell.", "In r²SCAN, a gap as narrow as this crystal's is often half the real one, or less."]}, "run_times": {"relaxation_and_ground_state": ["The learned potential PET-MAD, first guess at the structure, which DFT may not use (14 atoms): 16 s on 4 vCPUs (Intel Xeon).", "r²SCAN single point (14 atoms, 36 k-points, spin-polarised): 18 s on 4 vCPUs (AMD EPYC).", "r²SCAN single point, 2 runs (14 atoms): 9 s (135 k-points) and 10 s (160 k-points) on 16 vCPUs (AMD EPYC).", "r²SCAN relaxation (14 atoms, 81 k-points, 5 steps): 12 s on 16 vCPUs (AMD EPYC).", "r²SCAN single point with band energies, 4 runs (14 atoms, 80 k-points): from 7 s (bands at 24 k-points) to 21 s (bands at 137 k-points) on 16 vCPUs (AMD EPYC), summing to 55 s.", "Together these used 25 vCPU-minutes."]}}